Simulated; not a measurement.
{"material": "amorphous SiO₂/largely crystalline HfO₂ with an oxide layer of 75% Pr and 25% Gd", "family": "dipole layers between amorphous silica and largely crystalline hafnia", "design": {"dopant": "Pr", "codopant": "Gd", "share": 25}, "added_cations_1e14_per_cm2": {"Gd": 1.81, "Pr": 5.44}, "method": "Learned potentials made this structure. NEP89 quenched the two films, and PET-MAD relaxed them, and then, with every mass set to 25 u, melted the middle of the stack at 5000 K, held it at 3200 K for 4.5 ps, cooled it to 1400 K in 9 ps and then to 100 K, and relaxed it. r²SCAN in VASP at 420 eV (PAW, Γ point, dipole correction) then relaxed it for up to 12 steps, towards 0.12 eV/Å. Atoms tagged 0 stayed where the potentials put them, and those tagged 2 moved as one body. A threshold shift is the vacuum step of a blank, which is the same stack with a layer of HfO₂, less this stack's. The learned potential is poor for open 4f shells, so it melted Y in place of Gd, and only the DFT relaxation tells the two apart. There Gd is trivalent, with its 4f electrons held in the core, so their levels are left out of the gap. The learned potential is poor for open 4f shells, so it melted La in place of Pr, and only the DFT relaxation tells the two apart. There Pr is trivalent, with its 4f electrons held in the core, so their levels are left out of the gap. Our DFT code has no PAW file of Eu, Gd or Yb with 4f in the core, so VASP calculated these cells. The undoped ones are our DFT code's.", "check_against_measurements": "This method missed its check: for six elements, differences between mean shifts were 0.32 V off, where 0.25 was allowed and predicting no change gives 0.44. That supports a large change's direction, and not its size. The other quantities are unchecked. Measured with Gd alone, in other stacks: about −0.35 V from a cap of unknown dose, though +0.11 V without the gate's silicon overlayer (Caraveo-Frescas et al., Applied Physics Letters, 2012). No measured shift was compared for Pr.", "limits": "There is no silicon channel, gate metal or fixed charge, and the layer was put at the interface by hand. The potentials have no explicit long-range electrostatics. PET-MAD's energies favour large dipoles more than r²SCAN's do, so it probably exaggerates differences between layers. The slab's free faces can set its gap. The melt's height is fixed by an assumed volume for each oxide, which the added thickness mostly repeats.", "note": "This is one small glass. Its step scatters from glass to glass by 0.6 to 1.2 V, depending on the layer, so only the mean of many is a prediction. A state's shares are of its weight inside VASP's PAW spheres, and another division would give other shares.", "caution": "Some of these results are doubtful; see the notes after them.", "zero_of_the_shifts": "The blank only adds HfO₂ to HfO₂, which should shift nothing, yet its vacuum step lies 0.26 ± 0.05 V from that of the stack with no layer, for an unknown cause. So the zero of these shifts is unsure by about that much, and those from the blank were mostly more negative than the measured ones.", "threshold_shift_of_all_cells_V": {"mean": -0.551, "standard_error": 0.065, "cells": 128, "mean_from_the_stack_with_no_layer": -0.287}, "r2SCAN": {"vacuum_step_hafnia_less_silica_eV": -0.381, "slab_gap_eV": 4.116, "highest_filled_state_shares": {"O": 0.92, "Si": 0.0, "Hf": 0.05, "Gd": 0.0, "Pr": 0.02}, "lowest_empty_state_shares": {"O": 0.26, "Si": 0.07, "Hf": 0.21, "Gd": 0.17, "Pr": 0.29}, "threshold_shift_V": -1.542, "largest_force_left_eV_per_angstrom": 0.25, "dopants": {"Gd": {"effective_coordination_number": 6.32, "oxygen_bond_angstrom": 2.338, "share_of_its_oxygens_on_Si": 0.36, "share_of_its_oxygens_on_Hf": 0.57}, "Pr": {"effective_coordination_number": 5.47, "oxygen_bond_angstrom": 2.425, "share_of_its_oxygens_on_Si": 0.43, "share_of_its_oxygens_on_Hf": 0.57}}, "Si_O_Si_bridges": 42, "oxygens_on_one_Si": 12, "O_O_bonds": 0}, "structure_from_the_learned_potentials": {"cell_angstrom": [10.5, 10.5, 29.0], "elements": "O O O O O Si O Si O O O O Si O Si O Si O Si O O O O Si O Si Si Si O Si O O O Si O Si Si O Si Si O O Si O O Si O Si O O O O O O O Si Si O O O O Si O O O O O O Si O O Si O O O O Hf O Hf Hf Hf Hf O O O O O O O Hf O O O O O O Hf O Hf Hf O O O O O O Hf O O O O Hf O Hf O O O Hf O Hf O O O O Hf O O O O O Hf Hf Hf O O Hf Hf O O Hf O Hf Hf Hf O Gd O Gd O O Pr Pr O Pr O O Pr O O O O Pr O Pr", "tags": "11101000101010011001111111101001000111111101001000110011101000000100001011211122222121222121112122121111212211212121222222112212221211111211211211111111111111111111", "positions_angstrom": [[4.096, 1.772, 10.251], [2.535, 7.845, 9.844], [8.101, 5.048, 12.346], [7.817, 4.798, 7.84], [0.51, 4.157, 11.85], [1.522, 1.25, 6.089], [5.402, 3.393, 7.583], [4.64, 0.647, 6.22], [7.854, 8.892, 14.226], [2.52, 8.545, 5.269], [4.119, 4.612, 9.634], [1.077, 5.396, 6.57], [4.521, 0.502, 9.33], [9.558, 6.74, 7.801], [8.636, 4.002, 6.684], [9.585, 1.012, 9.303], [1.986, 6.761, 10.88], [3.071, 0.876, 5.975], [10.462, 2.067, 8.443], [1.025, 7.298, 12.062], [1.899, 1.948, 11.606], [7.643, 6.505, 9.897], [6.607, 1.803, 11.891], [7.45, 1.718, 16.113], [9.776, 1.822, 11.806], [0.606, 2.568, 12.346], [6.63, 0.277, 11.45], [1.106, 8.886, 5.986], [8.14, 2.938, 15.227], [4.436, 5.568, 5.588], [0.708, 10.421, 5.526], [0.738, 3.038, 9.494], [4.964, 9.688, 5.587], [10.241, 6.297, 6.382], [1.336, 2.779, 5.484], [6.544, 8.502, 13.365], [4.271, 4.904, 11.199], [8.201, 10.265, 11.245], [3.517, 1.998, 11.768], [9.636, 0.488, 10.864], [5.75, 5.442, 11.53], [9.479, 4.898, 9.762], [2.011, 4.146, 6.116], [0.191, 9.868, 11.292], [1.316, 8.785, 7.613], [4.153, 4.334, 8.068], [4.059, 3.557, 12.105], [5.995, 3.208, 6.059], [0.04, 7.7, 5.604], [4.352, 5.691, 7.209], [1.417, 5.605, 9.907], [3.017, 10.076, 15.669], [7.597, 3.036, 5.953], [9.241, 5.176, 5.714], [3.143, 10.149, 9.228], [0.405, 4.409, 10.235], [7.268, 6.078, 11.46], [9.753, 3.099, 7.425], [7.293, 7.542, 12.208], [5.626, 4.54, 5.194], [3.855, 8.33, 7.508], [4.02, 8.399, 5.878], [4.667, 7.1, 5.142], [5.421, 1.825, 5.455], [1.115, 1.322, 7.634], [5.802, 10.374, 10.099], [2.792, 3.655, 7.469], [5.012, 0.698, 7.805], [2.661, 8.774, 8.53], [3.067, 4.83, 5.074], [3.796, 0.988, 12.972], [8.626, 5.834, 8.77], [2.53, 2.438, 16.401], [5.781, 0.555, 20.332], [2.267, 2.089, 23.925], [8.468, 7.768, 16.956], [4.102, 10.071, 19.714], [2.382, 6.228, 20.259], [7.517, 8.487, 23.498], [2.265, 5.901, 22.402], [0.517, 8.488, 23.5], [0.517, 3.236, 23.5], [7.517, 7.014, 22.11], [9.475, 0.624, 20.3], [0.516, 9.738, 21.915], [3.949, 4.926, 18.351], [0.517, 1.765, 22.11], [5.768, 7.342, 23.924], [0.517, 4.488, 21.917], [9.321, 9.051, 15.766], [9.265, 9.781, 23.871], [0.483, 9.505, 17.11], [2.761, 8.687, 18.772], [2.471, 3.045, 19.915], [9.266, 2.089, 23.924], [7.765, 10.089, 18.576], [4.017, 8.487, 23.501], [7.516, 1.764, 22.11], [7.548, 1.288, 19.48], [5.766, 5.9, 22.402], [8.851, 3.05, 19.87], [10.223, 8.285, 19.476], [2.193, 0.296, 20.266], [9.147, 5.923, 20.289], [2.266, 7.34, 23.926], [6.118, 5.326, 15.045], [5.766, 0.651, 22.399], [9.266, 7.34, 23.925], [8.534, 0.481, 15.902], [0.187, 9.674, 14.199], [4.014, 4.486, 21.919], [0.523, 6.438, 19.475], [7.516, 9.738, 21.914], [4.488, 6.44, 15.276], [4.015, 9.737, 21.916], [4.143, 7.296, 17.049], [2.264, 9.782, 23.874], [2.266, 0.652, 22.4], [0.517, 7.015, 22.111], [9.267, 0.652, 22.399], [5.766, 2.091, 23.924], [5.766, 4.532, 23.876], [9.858, 7.146, 14.625], [7.493, 5.557, 18.115], [7.516, 3.236, 23.5], [4.017, 1.764, 22.111], [6.096, 3.055, 19.753], [4.016, 7.013, 22.114], [7.514, 4.488, 21.917], [2.264, 4.531, 23.877], [7.534, 4.544, 19.765], [9.267, 5.901, 22.401], [4.009, 6.896, 19.081], [0.47, 4.489, 18.812], [5.572, 5.684, 20.252], [3.997, 1.178, 16.263], [4.28, 3.828, 19.972], [9.266, 4.53, 23.873], [5.246, 8.366, 19.558], [0.487, 10.135, 19.338], [5.767, 9.782, 23.873], [0.44, 2.83, 19.897], [2.198, 8.392, 16.764], [4.017, 3.236, 23.501], [3.068, 5.071, 15.228], [2.095, 4.456, 17.194], [0.792, 2.63, 13.906], [9.61, 8.469, 12.672], [5.907, 1.578, 15.552], [4.27, 0.684, 18.078], [6.64, 3.467, 13.422], [0.081, 1.997, 15.965], [7.506, 2.158, 17.656], [2.385, 9.597, 13.431], [5.239, 7.852, 14.022], [0.456, 1.535, 18.389], [1.07, 5.587, 14.105], [1.38, 6.68, 17.604], [3.222, 6.038, 11.707], [6.01, 9.801, 12.585], [2.467, 7.621, 14.871], [8.395, 5.565, 16.062], [0.169, 4.423, 15.937], [7.709, 8.036, 19.238]]}, "structure_after_r2SCAN": {"cell_angstrom": [10.5, 10.5, 29.0], "elements": "O O O O O Si O Si O O O O Si O Si O Si O Si O O O O Si O Si Si Si O Si O O O Si O Si Si O Si Si O O Si O O Si O Si O O O O O O O Si Si O O O O Si O O O O O O Si O O Si O O O O Hf O Hf Hf Hf Hf O O O O O O O Hf O O O O O O Hf O Hf Hf O O O O O O Hf O O O O Hf O Hf O O O Hf O Hf O O O O Hf O O O O O Hf Hf Hf O O Hf Hf O O Hf O Hf Hf Hf O Gd O Gd O O Pr Pr O Pr O O Pr O O O O Pr O Pr", "tags": "11101000101010011001111111101001000111111101001000110011101000000100001011211122222121222121112122121111212211212121222222112212221211111211211211111111111111111111", "positions_angstrom": [[4.203, 1.692, 10.336], [2.592, 7.834, 9.827], [8.148, 5.307, 12.284], [7.817, 4.798, 7.84], [0.601, 4.199, 11.746], [1.522, 1.25, 6.089], [5.402, 3.393, 7.583], [4.64, 0.647, 6.22], [7.766, 8.772, 14.208], [2.52, 8.545, 5.269], [4.102, 4.562, 9.63], [1.077, 5.396, 6.57], [4.586, 0.462, 9.348], [9.558, 6.74, 7.801], [8.636, 4.002, 6.684], [9.606, 1.006, 9.297], [1.992, 6.719, 10.789], [3.071, 0.876, 5.975], [10.462, 2.067, 8.443], [0.985, 7.246, 11.914], [2.01, 1.953, 11.533], [7.64, 6.572, 9.822], [6.733, 1.942, 11.641], [7.491, 1.906, 15.71], [9.912, 1.813, 11.778], [0.727, 2.615, 12.257], [6.738, 0.379, 11.376], [1.106, 8.886, 5.986], [8.228, 3.136, 14.872], [4.436, 5.568, 5.588], [0.708, 10.421, 5.526], [0.761, 3.044, 9.455], [4.964, 9.688, 5.587], [10.241, 6.297, 6.382], [1.336, 2.779, 5.484], [6.467, 8.628, 13.262], [4.292, 4.898, 11.177], [8.286, 10.288, 11.231], [3.607, 2.005, 11.826], [9.729, 0.473, 10.856], [5.764, 5.472, 11.441], [9.482, 4.909, 9.76], [2.011, 4.146, 6.116], [0.294, 9.84, 11.231], [1.316, 8.785, 7.613], [4.153, 4.334, 8.068], [4.16, 3.565, 12.109], [5.995, 3.208, 6.059], [0.04, 7.7, 5.604], [4.352, 5.691, 7.209], [1.444, 5.617, 9.74], [2.9, 10.107, 15.274], [7.597, 3.036, 5.953], [9.241, 5.176, 5.714], [3.184, 10.136, 9.236], [0.438, 4.436, 10.145], [7.223, 6.234, 11.384], [9.753, 3.099, 7.425], [7.13, 7.731, 12.009], [5.626, 4.54, 5.194], [3.855, 8.33, 7.508], [4.02, 8.399, 5.878], [4.667, 7.1, 5.142], [5.421, 1.825, 5.455], [1.115, 1.322, 7.634], [5.895, 10.329, 10.064], [2.792, 3.655, 7.469], [5.012, 0.698, 7.805], [2.661, 8.774, 8.53], [3.067, 4.83, 5.074], [3.808, 1.094, 13.129], [8.626, 5.834, 8.77], [2.614, 2.455, 16.021], [5.919, 0.706, 19.837], [2.407, 2.247, 23.45], [8.685, 7.812, 16.76], [4.242, 10.275, 19.158], [2.513, 6.346, 19.818], [7.657, 8.645, 23.023], [2.405, 6.058, 21.928], [0.656, 8.646, 23.025], [0.657, 3.394, 23.025], [7.657, 7.172, 21.635], [9.624, 0.782, 19.871], [0.656, 9.896, 21.44], [4.159, 5.168, 17.895], [0.657, 1.923, 21.635], [5.907, 7.5, 23.449], [0.657, 4.646, 21.442], [9.3, 9.252, 15.634], [9.404, 9.939, 23.396], [0.53, 9.673, 16.836], [2.794, 8.844, 18.434], [2.65, 3.286, 19.236], [9.405, 2.247, 23.449], [8.039, 10.227, 18.081], [4.157, 8.644, 23.026], [7.655, 1.922, 21.635], [7.709, 1.388, 19.029], [5.906, 6.058, 21.927], [8.993, 3.165, 19.414], [10.328, 8.444, 19.159], [2.351, 0.534, 19.807], [9.228, 6.094, 19.845], [2.406, 7.498, 23.451], [6.144, 5.494, 14.719], [5.905, 0.809, 21.924], [9.406, 7.498, 23.45], [8.549, 0.662, 15.462], [0.099, 9.644, 14.032], [4.154, 4.644, 21.444], [0.631, 6.602, 19.08], [7.656, 9.895, 21.439], [4.477, 6.526, 15.005], [4.154, 9.894, 21.442], [4.18, 7.533, 16.685], [2.404, 9.94, 23.399], [2.405, 0.809, 21.926], [0.656, 7.172, 21.636], [9.406, 0.81, 21.924], [5.906, 2.249, 23.45], [5.905, 4.69, 23.401], [9.883, 7.115, 14.384], [7.515, 5.705, 17.738], [7.656, 3.394, 23.025], [4.156, 1.922, 21.636], [6.217, 3.215, 19.325], [4.156, 7.171, 21.639], [7.654, 4.645, 21.442], [2.403, 4.689, 23.402], [7.675, 4.656, 19.322], [9.406, 6.059, 21.926], [4.131, 7.088, 18.692], [0.53, 4.642, 18.531], [5.712, 5.873, 19.828], [3.997, 1.22, 15.585], [4.455, 4.05, 19.508], [9.406, 4.688, 23.398], [5.377, 8.566, 19.071], [0.641, 10.253, 18.942], [5.907, 9.94, 23.398], [0.562, 2.962, 19.54], [2.237, 8.503, 16.439], [4.156, 3.394, 23.026], [3.14, 5.11, 14.986], [2.224, 4.425, 17.009], [0.978, 2.789, 13.787], [9.53, 8.338, 12.564], [5.975, 1.834, 15.099], [4.434, 0.615, 17.394], [6.667, 3.615, 13.222], [0.064, 2.148, 15.744], [7.608, 2.305, 17.259], [2.236, 9.53, 13.154], [5.076, 7.993, 13.732], [0.589, 1.724, 18.011], [1.126, 5.586, 13.952], [1.445, 6.791, 17.248], [3.196, 5.99, 11.653], [6.115, 10.066, 12.629], [2.434, 7.623, 14.573], [8.449, 5.707, 15.688], [0.157, 4.492, 15.76], [7.835, 8.141, 18.915]]}, "notes_on_the_results": {"known_limit": "Where our DFT code holds a lanthanide's 4f shell in the core, it uses pslibrary's PAW files with an added f projector. That projector was set by agreement with VASP, so a repeat in VASP isn't wholly independent. "}, "run_times": ["melt and quench of 2 cells with the learned potential PET-MAD, 64 runs (164 atoms): 1,934 to 5,823 s each on 4 vCPUs (AMD EPYC, Intel Xeon).", "r²SCAN relaxation in VASP, 128 runs (164 atoms): 898 to 4,539 s each on 16 vCPUs (AMD EPYC, Intel Xeon).", "HSE06 single point in VASP, 4 runs (164 atoms): 1,324 to 2,390 s each on 16 vCPUs (AMD EPYC, Intel Xeon)."]}